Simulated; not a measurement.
{"formula": "K2CdBr4", "space_group": "P2_1", "property": "spin–orbit splittings at the band edges", "method": {"name": "r²SCAN with spin–orbit coupling", "program": "dft", "known_error": "In our tests on 11 semiconductors with no atom heavier than tellurium, r²SCAN's split-off energies were typically 5% under the measured ones (in Carrier and Wei, arXiv:cond-mat/0403409), while its gaps are usually too narrow, and its spin splittings have had only one test against measurement (Sakano et al., arXiv:1205.3005)."}, "notes": ["The bands, and so the gap, were made self-consistent with spin–orbit coupling, with no atom moved.", "The remaining notes are on the crystal's structure and ground state.", "The gap of a halide in r²SCAN+rVV10 is typically 25 to 35% too narrow, by our tests."], "caution": "The crystal's structure or ground state is in some doubt; see the notes after the results.", "values": {"r²SCAN_gap_without_the_coupling_eV": 3.87, "r²SCAN_gap_with_the_coupling_eV": 3.77, "valence_top_at": "Γ", "conduction_bottom_at": "Γ", "valence_spin_splitting_meV": 6, "valence_spin_splitting_coefficient_α_eV_Å": 0.09, "conduction_spin_splitting_meV": 0, "conduction_spin_splitting_coefficient_α_eV_Å": "under 0.05"}, "structure": {"cell": {"a": 7.555, "b": 7.569, "c": 8.744, "beta": 107.83}, "sites": [["K", "2a", 0.2184, 0, 0.0592], ["K", "2a", 0.2469, 0.9916, 0.56], ["Cd", "2a", 0.2421, 0.5283, 0.808], ["Br", "2a", 0.0225, 0.2721, 0.2624], ["Br", "2a", 0.0203, 0.2583, 0.7522], ["Br", "2a", 0.4335, 0.5769, 0.6117], ["Br", "2a", 0.4442, 0.605, 0.0991]], "relaxed_in": "r²SCAN+rVV10", "starting_structure": "a guess, made by putting other elements into another crystal's structure, and relaxing or resizing it with learned potentials"}, "ground_state": {"method": "r²SCAN+rVV10", "program": "dft", "energy_above_hull_meV_per_atom": 39, "magnetic_order": "none"}, "notes_on_the_results": {"notes": ["Without the coupling, neither edge is a threefold level that lies clear of the other bands, so no split-off energy is given.", "Spins at the valence edge: the band's two branches lie 6.2 meV apart. The edge lies 0.036 Å⁻¹ from Γ, where time reversal makes them meet, and under 1 meV higher than the band there. Near Γ they part by 2αk, with a linear coefficient α of 0.09 eV Å roughly along [2 0 1] and next to nothing across it. The spins keep mostly to one axis, along [1 0 −2]. Their component along it makes up 96% of their squared length, with each direction of k weighted by its splitting squared. Rashba's pattern makes up 67% of the spins' squared length, with the same weights.", "Spins at the conduction edge: the band's two branches lie within 1 meV of each other. Near Γ they have no splitting that is linear in k, or one with a coefficient under 0.05 eV Å. The fit gives about 0.017, which is too small to be resolved here.", "The remaining notes are on the crystal's structure and ground state.", "Learned potentials relaxed some other structures of this formula and put them higher, and DFT didn't calculate them, so one may still be lower."]}, "run_times": {"this_property": ["r²SCAN single point (14 atoms, 3×3×3 k-mesh): 25 s on 4 vCPUs (Intel Xeon).", "r²SCAN single point (14 atoms, 90 k-points): 27 s on 16 vCPUs (Intel Xeon).", "r²SCAN single point with band energies (14 atoms, 3×3×3 k-mesh, bands at 73 k-points): 30 s on 16 vCPUs (Intel Xeon).", "r²SCAN single point with band energies (14 atoms, 3×3×3 k-mesh, bands at 5 k-points): 23 s on 4 vCPUs (Intel Xeon).", "r²SCAN+SOC single point with band energies (14 atoms, 3×3×3 k-mesh, with a search for the band edges over many further k-points): 2.1 min on 16 vCPUs (Intel Xeon).", "Together these used 53 vCPU-minutes."]}}